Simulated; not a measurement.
{"formula": "Rb2NiPd2O6", "space_group": "C2/m", "property": "magnetic ground state among collinear orders", "method": {"name": "r²SCAN+U (U = 2.4 eV on Ni)", "program": "dft", "known_error": "On oxides and halides with a U in our tests, it told rightly whether a magnet has a net moment or is an antiferromagnet in 158 of 184, missed measured ordered moments by 0.3 μB on average, and gave an order to 10 of 11 that really have none. Its competing phases and elements may have used any of our builds. Put on one zero, their energies agreed within 0.13 meV per atom in nine of ten, but about one magnetic run in fifty ended in another state."}, "notes": ["The moments are spins alone, and a site's is that within a sphere whose radius is about 0.4 of its atom's shortest bond.", "A label such as O1 counts that element's sites, in the structure's order.", "In our tests on oxides of divalent Mn or Ni, the gap in r²SCAN with a U was mostly too narrow, by up to 1.8 eV.", "The nearest spins form triangles, whose three spins can't all be opposed. So a non-collinear order, which this search leaves out, may be lower."], "caution": "Some of these results are doubtful; see the notes after them.", "structure": {"cell": {"a": 5.348, "b": 9.28, "c": 6.556, "beta": 104.87}, "sites": [["Rb", "4g", 0, 0.1652, 0], ["Ni", "2c", 0, 0, 0.5], ["Pd", "4h", 0, 0.3339, 0.5], ["O", "4i", 0.2924, 0, 0.3396], ["O", "8j", 0.2205, 0.1706, 0.6583]], "relaxed_in": "r²SCAN+U (U = 2.4 eV on Ni)", "starting_structure": "a guess, made by putting other elements into another crystal's structure, and relaxing or resizing it with learned potentials"}, "values": {"magnetic_order": "antiferromagnetic", "kind_of_order_is_decided_in_this_method": true, "net_moment_μB_per_formula_unit": 0.0, "site_moments_μB": {"Ni": [1.69, -1.69], "O1": [0.05, -0.05], "O2": [0.05, -0.05]}, "list_of_orders": [{"order": "the ground state's order (spins opposed in 2/3 of the Ni–Ni pairs at 5.35 Å, none at 6.56 Å and all at 7.32 Å)", "energy_meV_per_magnetic_atom": -0.8}, {"order": "spins opposed in 2/3 of the Ni–Ni pairs at 5.35 Å, all at 6.56 Å and none at 7.32 Å", "energy_meV_per_magnetic_atom": -0.7}, {"order": "spins opposed in 2/3 of the Ni–Ni pairs at 5.35 Å, all at 6.56 Å and all at 7.32 Å", "energy_meV_per_magnetic_atom": -0.7}, {"order": "spins opposed in 2/3 of the Ni–Ni pairs at 5.35 Å, none at 6.56 Å and none at 7.32 Å", "energy_meV_per_magnetic_atom": -0.7}, {"order": "parallel spins", "energy_meV_per_magnetic_atom": 0}]}, "ground_state": {"method": "r²SCAN+U", "program": "dft", "energy_above_hull_meV_per_atom": 0}, "notes_on_the_results": {"notes": ["By their coarse meshes of k-points, the list's energies can be several meV off.", "The lowest orders that were compared lie within 1 meV per magnetic atom of each other, so in this method the crystal would order only below about 10 K, if at all, unless other pairs of spins couple more strongly.", "Spins are opposed in 2/3 of the Ni–Ni pairs at 5.35 Å and in none at 6.56 Å. The spins form alternating (110) layers, 4.5 Å apart.", "This is the lowest state found from seven collinear starts. The list's distances and energies, per Ni, are from rougher runs with fewer k-points, on the structure relaxed from parallel spins. With the full k-points, and relaxed only where that promised a gain, this state lies 0.8 meV per Ni below parallel spins. Relaxing this order promised next to no gain, so its structure is the one to which the parallel start relaxed. The list leaves out further states, from −0.1 up."]}}